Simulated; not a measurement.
{"formula": "La2CeNpN4", "space_group": "P2/m", "property": "relaxed structure and formation energy", "method": {"name": "r²SCAN", "program": "dft", "known_error": "On compounds of Pa to Cm in our tests, with or without rVV10, it missed over 50 measured formation enthalpies by 0.07 to 0.08 eV per atom and 147 volumes by 2.2% on average."}, "notes": ["A learned potential took the relaxation's first steps, and DFT finished it. No distortion of lower symmetry was looked for, except any that an order of spins or orbitals brings, so the crystal may be unstable against one.", "The values with spin–orbit coupling rest on a further run, with no atom moved and the spins started along c. All the others leave it out. With Pa to Cm we haven't tested the coupling's effect on the formation energy against measurement, and it can differ much between functionals and between programs.", "The hull is built from a list of measured and predicted phases of these elements, in the same method. Most of those were relaxed by a learned potential and then loosely by DFT, which in a few left the potential's cell as it was.", "In our tests the cohesive energies of Th to Cm missed by up to 1 eV per atom.", "The states at the Fermi level are averaged over about 0.1 eV.", "A label such as La1 counts that element's sites, in the structure's order.", "The formation energy is relative to double hcp La, fcc Ce, α-Np and N₂ molecules.", "Our list of phases has no other structure of this formula, so none was compared.", "r²SCAN leaves the 4f electron of trivalent Ce at the Fermi level, which can make an insulator a metal. A partly filled 4f shell has several states in r²SCAN, and a calculation can end in one that is up to 0.1 eV per atom above the lowest.", "A partly filled 5f shell has several states in r²SCAN, and a calculation can end in one that is up to 0.1 eV per atom above the lowest, with another gap and another ranking of the magnetic orders. In our tests, r²SCAN's volumes for metals with moments on uranium, plutonium or americium ran from 6% too small to 15% too large.", "The moments on neptunium are the spins alone, without the orbital moment, which opposes the spin and is usually as large or larger. The real moments on neptunium, and their order, may be quite different, and in many such metals they vanish.", "Neptunium has no stable isotope, so this crystal is radioactive.", "DFT can miss strong correlation in the 5f bands of neptunium, so the real states at the Fermi level may be quite different.", "r²SCAN can give a metal moments that are too large, or that the real one lacks, and can choose the wrong order.", "The moment on Ce is the spin alone, without the orbital moment, which opposes the spin and is usually larger."], "values": {"formation_energy_eV_per_atom": -1.596, "energy_above_hull_meV_per_atom": 0, "cohesive_energy_eV_per_atom": 6.02, "band_gap_eV": 0.0, "states_at_fermi_level_per_eV_per_atom": 0.48, "unenhanced_sommerfeld_coefficient_mJ_per_K2_per_mol_of_atoms": 1.13, "density_g_per_cm3": 8.72, "volume_Å3_per_atom": 16.92, "magnetic_order": "antiferromagnetic", "kind_of_order_is_decided_in_this_method": true, "net_moment_μB_per_formula_unit": 0.0, "formation_energy_with_spin_orbit_eV_per_atom": -1.601, "band_gap_with_spin_orbit_eV": 0.0, "states_at_fermi_level_with_spin_orbit_per_eV_per_atom": 0.5, "dimensions_of_bonding": 3, "is_polar": false, "nearest_neighbours_Å": {"Np–N": 2.43, "Ce–N": 2.51, "La–N": 2.63}, "neighbours": {"La1": "6 N (4 at 2.69 and 2 at 2.70 Å), 6 La at 3.62 Å, 4 Ce at 3.64 Å and 2 Np at 3.64 Å [LaN₆ octahedron, angles 85 to 95°]", "La2": "6 N (2 at 2.63 and 4 at 2.64 Å), 6 La at 3.62 Å, 4 Np at 3.64 Å and 2 Ce at 3.64 Å [LaN₆ octahedron, angles 84 to 96°]", "Ce": "6 N at 2.51 Å, 4 Np at 3.62 Å, 2 Ce at 3.62 Å and 6 La at 3.64 Å [CeN₆ octahedron, angles 85 to 95°]", "Np": "6 N (2 at 2.43 and 4 at 2.45 Å), 4 Ce at 3.62 Å, 2 Np at 3.62 Å and 6 La at 3.64 Å [NpN₆ octahedron, angles 85 to 95°]", "N1": "1 Np at 2.43 Å, 2 Ce at 2.51 Å and 3 La (2 at 2.64 and 1 at 2.70 Å)", "N2": "2 Np at 2.45 Å, 1 Ce at 2.51 Å and 3 La (1 at 2.63 and 2 at 2.69 Å)"}, "lowest_mixture_of_other_formulas": [{"formula": "LaCeN2", "space_group": "R-3m", "share_of_atoms": 0.5, "formation_energy_eV_per_atom": -1.619, "structure_is_from": "the Materials Project"}, {"formula": "LaNpN2", "space_group": "R-3m", "share_of_atoms": 0.5, "formation_energy_eV_per_atom": -1.569, "structure_is_by_analogy": true}], "energy_above_that_mixture_meV_per_atom": -2}, "structure": {"cell": {"a": 6.266, "b": 3.62, "c": 6.322, "beta": 109.25}, "sites": [["La", "1a", 0, 0, 0], ["La", "1e", 0.5, 0.5, 0], ["Ce", "1f", 0, 0.5, 0.5], ["Np", "1g", 0.5, 0, 0.5], ["N", "2m", 0.2509, 0, 0.7244], ["N", "2n", 0.2672, 0.5, 0.2788]], "relaxed_in": "r²SCAN", "before_relaxation": {"source": "a calculated one from the Alexandria database", "space_group": "P2/m", "cell": {"a": 6.209, "b": 3.592, "c": 6.285, "beta": 108.83}, "sites": [["La", "1a", 0, 0, 0], ["La", "1e", 0.5, 0.5, 0], ["Ce", "1f", 0, 0.5, 0.5], ["Np", "1g", 0.5, 0, 0.5], ["N", "2m", 0.2582, 0, 0.7126], ["N", "2n", 0.2748, 0.5, 0.2889]]}}, "notes_on_the_results": {"notes": ["Through its 6 N, La1 shares edges with 6 La, 4 Ce and 2 Np, and corners with 6 Np. Through its 6 N, La2 shares edges with 6 La, 2 Ce and 4 Np, and corners with 6 Ce. Through its 6 N, Ce shares edges with 6 La, 2 Ce and 4 Np, and corners with 6 La. Through its 6 N, Np shares edges with 6 La, 4 Ce and 2 Np, and corners with 6 La."]}, "run_times": {"relaxation_and_ground_state": ["The learned potential PET-OMat, first guess at the structure, which DFT may not use (8 atoms): 9 s on 4 vCPUs (AMD EPYC).", "r²SCAN single point, 10 runs (8 atoms): from 78 s (240 k-points, light settings) to 5.3 min (240 k-points, spin-polarised, light settings) on 4 vCPUs (Intel Xeon), summing to 21 min.", "r²SCAN single point, 11 runs (spin-polarised): from 47 s to 4.9 min (both of those: 16 atoms, 120 k-points, light settings) on 16 vCPUs (Intel Xeon), summing to 22 min.", "r²SCAN relaxation, 4 runs (spin-polarised): from 3.6 min (8 atoms, 686 k-points, 5 steps) to 4.8 min (16 atoms, 336 k-points, 5 steps) on 16 vCPUs (Intel Xeon), summing to 16 min.", "r²SCAN single point with band energies (16 atoms, 336 k-points, bands at 258 k-points, spin-polarised): 3.2 min on 16 vCPUs (Intel Xeon).", "r²SCAN single point with density of states (16 atoms, 64 k-points, 512-point k-mesh for the density of states, spin-polarised): 43 s on 16 vCPUs (Intel Xeon).", "r²SCAN+SOC single point with density of states (16 atoms, 64 k-points, 512-point k-mesh for the density of states): 25 min on 16 vCPUs (Intel Xeon).", "Together these used 19 vCPU-hours."]}}